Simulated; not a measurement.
{"formula": "ScHfNiRu", "space_group": "F-43m", "property": "optical response and colour of a metal", "method": {"name": "r²SCAN", "program": "dft", "known_error": "In our tests on 21 metals, its reflectance near 633 nm missed the measured one by 4 percentage points in the median, but by 19 to 28 in copper, TiN and AuAl₂, and in an earlier test by 38 in VN."}, "notes": ["The spectrum is that of independent particles, without local fields or spin–orbit coupling. The free electrons' damping isn't calculated, but taken as 0.1 eV. The transitions between bands are smeared by 0.1 eV, and their lifetimes, which would smooth peaks and dips, are left out.", "A reflectance is a flat surface's at normal incidence, and the colour is that of its mirror reflection in daylight. They and ε are means over polarisations. The film is free-standing and has that mean ε, and the sunlight is AM1.5G. The sphere is far smaller than the wavelength, and a value for a range is a mean over photon energy. The dip is the lowest clear local minimum from 390 to 750 nm, and its place is only rough.", "These are the figures of the magnetic order that is given, and can change much with that order. The plasma energy and colour can be far off if the moments are false.", "The lowest plasmon is taken as the first energy at which ε₁ rises through zero with an ε₂ under 2, or under 5 if that zero is sharp. The strongest peak of energy loss can lie far higher. Over 8 eV ε₁ often grazes zero, so the plasmon can be many eV wide, and another zero could have counted. Its energy hasn't been tested against measurement."], "caution": "The crystal's structure or ground state is in some doubt; see the notes after the results.", "structure": {"cell": {"a": 6.375}, "sites": [["Sc", "4a", 0, 0, 0], ["Hf", "4b", 0.5, 0.5, 0.5], ["Ni", "4c", 0.25, 0.25, 0.25], ["Ru", "4d", 0.75, 0.75, 0.75]], "relaxed_in": "r²SCAN", "starting_structure": "a calculated one from the Alexandria database"}, "values": {"unscreened_plasma_energy_of_free_electrons_eV": 5.09, "lowest_plasmon_eV": 12.96, "interband_onset_eV": null, "reflectance_percent": {"450 nm": 40, "550 nm": 41, "633 nm": 44, "650 nm": 45}, "permittivity_at_633_nm": {"ε1": 1.8, "ε2": 13}, "dip_in_reflectance": {"wavelength_nm": 470, "reflectance_percent": 40}, "interband_ε2": {"0.5 eV": 38, "0.75 eV": 43, "1 eV": 32, "1.25 eV": 20, "1.5 eV": 15, "2 eV": 13, "3 eV": 13, "5 eV": 13}, "colour_CIELAB": {"L*": 71, "a*": 2, "b*": 2, "C*": 3}, "sunlight_absorbed_by_an_opaque_piece_percent": 45, "daylight_through_a_10_nm_film_percent": 35, "absorption_of_a_small_sphere_in_water_um2_per_um3": {"400 to 700 nm": 15, "700 to 1350 nm": 7.4}, "mean_interband_ε2_from_800_to_2500_nm": 30}, "ground_state": {"method": "r²SCAN", "program": "dft", "energy_above_hull_meV_per_atom": 72, "magnetic_order": "ferromagnetic", "kind_of_order_is_decided_in_this_method": false}, "notes_on_the_results": {"notes": ["The mean ε₁ first rises through zero at 1.79 eV, but with an ε₂ of 13 that is too damped to count as a plasmon. The lowest zero that is sharp, or has little loss, is the plasmon at 12.96 eV.", "Up to 8 eV, the mean ε₂ of the transitions between bands has local peaks of 19 at 3.6 eV and 17 at 4.8 eV. It is already over 1 at 0.3 eV, the lowest energy that is looked at, so no onset is given. A clear window, in which it stays under 1 just above the plasmon, is looked for only where the plasmon lies under 5 eV.", "The absorption of a small sphere of it in water has no strong, clear peak between 0.5 and 5 eV, but rises to 38 μm² per μm³ by 5 eV. The sphere's plasmon needs ε₁ near −3.5 and a small ε₂.", "The remaining notes are on the crystal's structure and ground state.", "The magnetic order is undecided, since the lowest states are too close to rank with confidence. DFT often gives a metal weak moments that the real one lacks, so this one's may not be real."]}, "run_times": {"this_property": ["r²SCAN single point with independent-particle optics (4 atoms, 3,456 k-points, 78 bands, k·p interpolation between the k-points, spin-polarised): 2.8 min on 4 vCPUs (AMD EPYC)."]}}